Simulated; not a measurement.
{"formula": "NaFeP2O6F2", "space_group": "P2_1/c", "property": "electronic permittivity and Born charges", "method": {"name": "HSE06 perturbation theory, with the ions held, on the structure from r²SCAN+U (U = 2.5 eV on Fe), in its magnetic order and averaged over that order's domains", "program": "dft", "known_error": "In our tests of HSE06 on 15 magnetic insulators, beside four in which it gave no value or didn't finish, the electronic permittivity was typically 6% from the measured one, and no crystal's mean error was much over 10%, except in two compounds of Eu, whose values were 20 and 51% too high."}, "notes": ["The indices and the reflectance, at normal incidence, hold well below the gap and above the vibrations, and the polarisability is by Clausius and Mossotti's relation. A single permittivity is a mean over directions, and the single index and the reflectance follow from the mean electronic permittivity. The principal indices are listed lowest first, and the birefringence is their spread.", "Tensors have x along a and y in the plane of a and b, and a Born tensor is that of the atom at its site's listed position, with a row for each direction of the field. An element's sites are numbered in the structure's order.", "The structure's stability wasn't tested in HSE06.", "The remaining notes are on the crystal's structure and ground state.", "In our tests on oxides, the gap in r²SCAN with a U missed measured ones by 0.5 eV on average, and was about as often too wide as too narrow.", "r²SCAN+U can choose the wrong magnetic order, or give one to a crystal that really has none."], "structure": {"cell": {"a": 6.473, "b": 14.155, "c": 6.507, "beta": 95.61}, "sites": [["Na", "4e", 0.1874, 0.0788, 0.0048], ["Fe", "4e", 0.2306, 0.6077, 0.8605], ["P", "4e", 0.2545, 0.1068, 0.5228], ["P", "4e", 0.2726, 0.6541, 0.3648], ["O", "4e", 0.0836, 0.1001, 0.6649], ["O", "4e", 0.1903, 0.596, 0.5366], ["O", "4e", 0.1997, 0.7456, 0.8537], ["O", "4e", 0.2408, 0.0348, 0.349], ["O", "4e", 0.2472, 0.6004, 0.1643], ["O", "4e", 0.4638, 0.1146, 0.6457], ["F", "4e", 0.2173, 0.2025, 0.403], ["F", "4e", 0.4856, 0.1596, 0.0763]], "relaxed_in": "r²SCAN+U (U = 2.5 eV on Fe)", "starting_structure": "a calculated one from the Materials Project"}, "values": {"electronic_permittivity": 2.64, "refractive_index": 1.63, "principal_refractive_indices": [1.617, 1.62, 1.64], "birefringence": 0.023, "reflectance_below_the_gap": 0.057, "electronic_polarisability_Å3_per_formula_unit": 12.5, "electronic_permittivity_tensor": [[2.66, 0, -0.04], [0, 2.63, 0], [-0.04, 0, 2.64]], "born_charges_e": [{"site": "Na", "mean": 1.17, "tensor": [[1.14, 0.03, 0.03], [-0.03, 1.11, -0.06], [0.04, -0.04, 1.24]]}, {"site": "Fe", "mean": 3.93, "tensor": [[4.05, 0.12, -0.12], [-0.12, 3.89, 0], [0.01, -0.25, 3.83]]}, {"site": "P1", "mean": 3.7, "tensor": [[4.7, 0.21, -0.02], [-0.01, 3.49, 0.88], [0.01, 0.03, 2.91]]}, {"site": "P2", "mean": 3.75, "tensor": [[2.7, 0.06, -0.15], [-0.35, 4.07, 0.04], [-0.45, 0.24, 4.49]]}, {"site": "O1", "mean": -1.79, "tensor": [[-3.08, 0, 0.62], [0.24, -1.02, -0.16], [0.34, -0.02, -1.28]]}, {"site": "O2", "mean": -1.79, "tensor": [[-1.08, -0.24, 0.34], [-0.21, -1.47, 0.44], [0.42, 0.47, -2.83]]}, {"site": "O3", "mean": -1.76, "tensor": [[-0.89, -0.17, 0.03], [-0.24, -3.24, 0], [0.07, 0.2, -1.14]]}, {"site": "O4", "mean": -1.71, "tensor": [[-1.21, -0.05, 0], [-0.03, -2.47, -0.76], [-0.01, -0.38, -1.45]]}, {"site": "O5", "mean": -1.81, "tensor": [[-0.9, -0.01, 0.13], [0.06, -1.39, -0.55], [0.13, -0.64, -3.16]]}, {"site": "O6", "mean": -1.8, "tensor": [[-3.28, -0.14, -0.61], [-0.3, -0.98, -0.23], [-0.34, -0.08, -1.13]]}, {"site": "F1", "mean": -0.94, "tensor": [[-0.73, 0.06, -0.05], [0.09, -1.34, 0.31], [-0.06, 0.36, -0.73]]}, {"site": "F2", "mean": -0.94, "tensor": [[-1.42, -0.03, -0.2], [-0.15, -0.65, -0.01], [-0.16, 0.02, -0.76]]}]}, "ground_state": {"method": "r²SCAN+U", "program": "dft", "energy_above_hull_meV_per_atom": 0, "magnetic_order": "antiferromagnetic"}, "run_times": {"this_property": ["HSE06 single point (96 atoms, 4 k-points, spin-polarised): 5.5 min on 16 vCPUs (Intel Xeon).", "HSE06 DFPT permittivity and Born charges with their ground state (96 atoms, 4 k-points, further k-points of its own for the field's response, spin-polarised): 28 min on 32 vCPUs (Intel Xeon).", "Together these used 17 vCPU-hours."]}}